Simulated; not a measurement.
{"series": "The residual resistivity of PtSi (MnP type) with defects, about 6 for each 100 of all the crystal's sites", "what_changes": "the defect", "about": "These values are gathered from the members' own records, and the series may have further members that aren't given here. A pair of members is compared in the methods that have both. The methods disagree on it if two put it in opposite orders, each by more than any stated margin, and it's otherwise too close to tell if one is within that margin. Signs are counted likewise. A percentage is null where the mean size is within the margin. Agreement between methods doesn't show that they're right.", "quantities": [{"quantity": "the residual resistivity, in µΩ·cm", "methods_and_checks": [{"for": ["O between the sites"], "about": "The Kubo–Greenwood formula on plane-wave DFT in VASP, with our own extrapolation from an added scattering rate η to none, in three random supercells of about 200 sites, with their atoms at rest after relaxations by a learned potential and then PBEsol. That potential alone chose the place between the sites. The cells' scatter leaves a value unsure by several per cent or more, in all the methods alike, so close members' order is unsure. We didn't calculate whether a crystal would hold so much disorder. We compared about 680 of our results with about 3 defects for each 100 sites, in PBEsol, with the dilute limit by another method and program, which they needn't match exactly. In hosts with ample carriers, about 530 defects with no spin gave a median of 0.99 times that limit, with four fifths between 0.78 and 1.22 times, and all between 0.3 and 2.5. Another 70 weak scatterers, whose limit is under 5 µΩ·cm, gave 0.8 to 2.3 times, and 34 that were run with spin 0.2 to 1.9. In semimetals and other hosts with few carriers, 46 gave 0.1 to 3.3 times. That leaves out the cases that we call unresolved and ten whose guests lay in another place, and no larger amount was compared. The functionals share these errors, so their spread is no bound on them. This method narrowly passed its lab check on crystals. r²SCAN (or PBEsol, for three with moments) was off by a factor of 1.32 on average, where our limit for passing is 1.35, against the measured residual resistivities of 21 crystals with 2 to 26% of vacancies or solutes. It gave 0.6 to 1.3 times the measured value, but 3.5 times for one nitride whose perfect crystal is unstable. It put in the right order all ten pairs that differ only in amount, and whose measured values differ by over 20%. None had interstitials or exchanged atoms, and none was of NiAl, TiN, Ru, Mo, Rh or Ir."}, {"for": ["Pt on sites of Si", "Si on sites of Pt", "vacancies on sites of Pt", "vacancies on sites of Si"], "about": "The Kubo–Greenwood formula on plane-wave DFT in VASP, with our own extrapolation from an added scattering rate η to none, in three random supercells of about 200 sites, with their atoms at rest after relaxations by a learned potential and then PBEsol. The cells' scatter leaves a value unsure by several per cent or more, in all the methods alike, so close members' order is unsure. We didn't calculate whether a crystal would hold so much disorder. We compared about 680 of our results with about 3 defects for each 100 sites, in PBEsol, with the dilute limit by another method and program, which they needn't match exactly. In hosts with ample carriers, about 530 defects with no spin gave a median of 0.99 times that limit, with four fifths between 0.78 and 1.22 times, and all between 0.3 and 2.5. Another 70 weak scatterers, whose limit is under 5 µΩ·cm, gave 0.8 to 2.3 times, and 34 that were run with spin 0.2 to 1.9. In semimetals and other hosts with few carriers, 46 gave 0.1 to 3.3 times. That leaves out the cases that we call unresolved and ten whose guests lay in another place, and no larger amount was compared. The functionals share these errors, so their spread is no bound on them. This method narrowly passed its lab check on crystals. r²SCAN (or PBEsol, for three with moments) was off by a factor of 1.32 on average, where our limit for passing is 1.35, against the measured residual resistivities of 21 crystals with 2 to 26% of vacancies or solutes. It gave 0.6 to 1.3 times the measured value, but 3.5 times for one nitride whose perfect crystal is unstable. It put in the right order all ten pairs that differ only in amount, and whose measured values differ by over 20%. None had interstitials or exchanged atoms, and none was of NiAl, TiN, Ru, Mo, Rh or Ir."}], "members": [{"member": "O between the sites", "note": "Even with no defects, the shaken crystal's atoms ended 0.10 Å (rms) from the sites that another functional gave, so the host is unstable, or its structure depends on the functional. Its own distortion is in these values and in the perfect crystal's. In our other runs, in r²SCAN, this crystal distorted throughout a point defect's cell, so part of the value may come from the host's own distortion.", "r²SCAN": 178.0, "PBEsol": 173.0, "LDA": 171.0}, {"member": "Pt on sites of Si", "note": "Even with no defects, the shaken crystal's atoms ended 0.10 Å (rms) from the sites that another functional gave, so the host is unstable, or its structure depends on the functional. Its own distortion is in these values and in the perfect crystal's. In our other runs, in r²SCAN, this crystal distorted throughout a point defect's cell, so part of the value may come from the host's own distortion. A cell changed its shape by 5%, which a film's surroundings might not allow.", "r²SCAN": 114.0, "PBEsol": 113.0, "LDA": 113.0}, {"member": "Si on sites of Pt", "note": "Even with no defects, the shaken crystal's atoms ended 0.10 Å (rms) from the sites that another functional gave, so the host is unstable, or its structure depends on the functional. Its own distortion is in these values and in the perfect crystal's. In our other runs, in r²SCAN, this crystal distorted throughout a point defect's cell, so part of the value may come from the host's own distortion. In the relaxation up to 6 of a cell's atoms on sites moved by over 0.6 Å, so many of its defects may have changed their form, and the name says only how they began.", "r²SCAN": 162.0, "PBEsol": 156.0, "LDA": 156.0}, {"member": "vacancies on sites of Pt", "note": "Even with no defects, the shaken crystal's atoms ended 0.10 Å (rms) from the sites that another functional gave, so the host is unstable, or its structure depends on the functional. Its own distortion is in these values and in the perfect crystal's. In our other runs, in r²SCAN, this crystal distorted throughout a point defect's cell, so part of the value may come from the host's own distortion.", "r²SCAN": 143.0, "PBEsol": 139.0, "LDA": 139.0}, {"member": "vacancies on sites of Si", "note": "Even with no defects, the shaken crystal's atoms ended 0.10 Å (rms) from the sites that another functional gave, so the host is unstable, or its structure depends on the functional. Its own distortion is in these values and in the perfect crystal's. In our other runs, in r²SCAN, this crystal distorted throughout a point defect's cell, so part of the value may come from the host's own distortion. A cell changed its shape by 3%, which a film's surroundings might not allow.", "r²SCAN": 117.0, "PBEsol": 115.0, "LDA": 115.0}], "agreement": {"margin": 2.0, "all methods": {"on_each_member's_sign": {"agree": 5, "disagree": 0}, "on_each_pair's_order": {"agree": 9, "disagree": 0, "too_close_to_tell": 1}}, "PBEsol against r²SCAN": {"on_each_member's_sign": {"agree": 5, "disagree": 0}, "on_each_pair's_order": {"agree": 9, "disagree": 0, "too_close_to_tell": 1}, "mean_difference": -3.6, "mean_absolute_difference_as_percent_of_the_mean_size": 2.5, "mean_absolute_difference_in_changes_between_members_as_percent_of_their_mean_size": 7.5}, "LDA against r²SCAN": {"on_each_member's_sign": {"agree": 5, "disagree": 0}, "on_each_pair's_order": {"agree": 9, "disagree": 0, "too_close_to_tell": 1}, "mean_difference": -4.0, "mean_absolute_difference_as_percent_of_the_mean_size": 2.8, "mean_absolute_difference_in_changes_between_members_as_percent_of_their_mean_size": 9.2}}}]}